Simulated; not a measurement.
{"formula": "FeNiRh6", "space_group": "P4/mmm", "property": "Bader charges", "method": {"name": "r²SCAN, with Bader's analysis of the density", "program": "our DFT code", "known_error": "In our tests on over 100 crystals, our DFT code's and VASP's mean charges of an element differed by 0.01 e in the median, and by about 0.3 e at most, in perchlorates, where our DFT code's match a calculation with all the electrons."}, "notes": ["Sites are numbered by element in the order of the structure's list, and are given only where an element's atoms differ by 0.05 e or more.", "A Bader charge is not an oxidation state: in a salt it's usually smaller, and in an alloy it also counts how the atoms share the space.", "Our own script averages the atoms' charges, and gives any maximum of the density on a bond between two like atoms of a non-metal or metalloid to those atoms.", "Electrons between the atoms, as in an electride, count as an atom's unless the density has a maximum there.", "The remaining notes are on the crystal's structure and ground state.", "r²SCAN puts the magnetic metals Cr, Fe and Co too low in energy beside many of their compounds, so one that has been made can seem unstable, most of all where that element is among its competing phases.", "r²SCAN can give a metal moments that are too large, or that the real one lacks, and can choose the wrong order."], "values": {"mean_charges_e": {"Fe": 0.78, "Ni": 0.29, "Rh": -0.18}, "charges_of_unlike_sites_e": {"Rh1": -0.25, "Rh2": -0.11, "Rh3": -0.18}, "mean_basin_volumes_Å3": {"Fe": 9.8, "Ni": 10.3, "Rh": 14.4}}, "structure": {"cell": {"a": 3.764, "c": 7.526}, "sites": [["Fe", "1a", 0, 0, 0], ["Ni", "1b", 0, 0, 0.5], ["Rh", "1c", 0.5, 0.5, 0], ["Rh", "1d", 0.5, 0.5, 0.5], ["Rh", "4i", 0, 0.5, 0.2526]], "relaxed_in": "r²SCAN", "starting_structure": "a calculated one from the Alexandria database"}, "ground_state": {"method": "r²SCAN", "program": "our DFT code", "energy_above_hull_meV_per_atom": 35, "magnetic_order": "ferromagnetic"}, "run_times": {"this_property": ["Our DFT code, r²SCAN single point with Bader charges (8 atoms, 800 k-points, spin-polarised): 86 s on 4 vCPUs (AMD EPYC)."]}}